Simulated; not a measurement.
{"formula": "Ba2Mg(BO3)2", "space_group": "R-3m", "property": "lattice thermal conductivity", "of": {"temperature_K": 600}, "method": {"name": "the phonons' Boltzmann equation with three-phonon, four-phonon and isotope scattering, and wave-like tunnelling between branches, on forces from r²SCAN", "program": "The DFT code, phono3py 4.13 and FourPhonon 1.3, with our own scripts for the force constants", "known_error": "In our test of r²SCAN near 300 K on 7 crystals with such strongly damped phonons, it was typically a factor of 1.4 from the measured value, and mostly too low."}, "notes": ["The conductivity is a mean over directions, for the perfect lattice as it is at 0 K, whether or not that survives to this temperature.", "The force constants were fitted to the forces in 92 randomly displaced supercells, with Born charges found by perturbation theory with r²SCAN.", "The strongest bonds set the cubic forces' share, which says little of a loosely held atom.", "The carriers' medians are weighted by the heat that each mode carries, and that of the free path needn't be the product of the other two. These medians follow whichever modes still carry the heat, so more scattering can raise them.", "Branches are counted from the lowest at each wavevector.", "The phonons' mesh has 729 wavevectors, and a listed mode's share of the heat is that of all its equivalent wavevectors together. The modes nearest Γ also stand for the longer waves that the mesh misses, so their shares, and those of the lowest frequencies, depend on the mesh. The four-phonon rates are sampled at random, so the lifetime and share of a mode that is scattered mostly that way can be far off.", "Tunnelling between branches is in the conductivity, and is left out of the shares of the heat and of the medians.", "The grains' walls are taken to scatter every phonon. The values by axis within one grain have the bulk crystal's tunnelling.", "Wavevectors q are in the reciprocal axes of the conventional cell.", "The remaining notes are on the crystal's structure and ground state.", "The gap in r²SCAN is typically 20 to 30% too narrow, by our tests."], "caution": "Some of these results are doubtful; see the notes after them.", "structure": {"cell": {"a": 5.352, "c": 16.563}, "sites": [["Ba", "6c", 0, 0, 0.2238], ["Mg", "3a", 0, 0, 0], ["B", "6c", 0, 0, 0.4101], ["O", "18h", 0.1495, 0.8505, 0.5908]], "relaxed_in": "r²SCAN", "starting_structure": "a measured one from the Crystallography Open Database"}, "values": {"conductivity_W_per_m_K": 1.6, "conductivity_by_axis_W_per_m_K": {"a": 1.9, "b": 1.9, "c": 1.1}, "isotopically_pure_conductivity_W_per_m_K": 1.7, "conductivity_in_100_nm_grains_W_per_m_K": 1.6, "conductivity_by_axis_within_one_100_nm_grain_W_per_m_K": {"a": 1.9, "b": 1.9, "c": 1.0}, "frequency_below_which_heat_is_carried_in_100_nm_grains_cm-1": {"50%": 92, "90%": 305}, "percent_of_heat_by_the_lowest_three_branches_in_100_nm_grains": 48, "lattice_thermal_diffusivity_mm2_per_s": 0.56, "isochoric_heat_capacity_MJ_per_m3_K": 2.9, "heat_carriers": {"median_free_path_nm": 2.9, "median_speed_km_per_s": 2.4, "median_lifetime_ps": 1.2, "percent_of_heat_capacity_that_carries_half_the_heat": 3.3}, "frequency_below_which_heat_is_carried_cm-1": {"50%": 87, "90%": 299}, "percent_of_heat_by_frequency_cm-1": {"0 to 50": 21, "50 to 100": 35, "100 to 150": 18, "150 to 200": 4, "200 to 250": 6, "250 to 300": 7, "300 to 350": 3, "350 to 400": 3, "over 400": 4}, "percent_of_heat_by_branch": {"1": 18, "2": 17, "3": 15, "4": 5, "5": 9, "6": 9, "7 to 33": 27}, "modes_that_carry_the_most_heat": [{"branch": 3, "at": "q = (1/9, 0, 1/3)", "equivalent_wavevectors": 6, "frequency_cm-1": 60, "speed_km_per_s": 5.8, "lifetime_ps": 2.7, "percent_of_heat": 3.1}, {"branch": 3, "at": "q = (1/9, 0, 0)", "equivalent_wavevectors": 6, "frequency_cm-1": 52, "speed_km_per_s": 5.8, "lifetime_ps": 1.9, "percent_of_heat": 2.6}, {"branch": 1, "at": "q = (1/9, 0, 0)", "equivalent_wavevectors": 6, "frequency_cm-1": 15, "speed_km_per_s": 2.2, "lifetime_ps": 9.9, "percent_of_heat": 1.9}, {"branch": 3, "at": "q = (0, 0, 1/3)", "equivalent_wavevectors": 2, "frequency_cm-1": 31, "speed_km_per_s": 4.5, "lifetime_ps": 7.6, "percent_of_heat": 1.8}, {"branch": 1, "at": "q = (0, 1/9, 1/3)", "equivalent_wavevectors": 6, "frequency_cm-1": 32, "speed_km_per_s": 3.1, "lifetime_ps": 5.0, "percent_of_heat": 1.7}, {"branch": 2, "at": "q = (0, 1/9, 1/3)", "equivalent_wavevectors": 6, "frequency_cm-1": 36, "speed_km_per_s": 3.3, "lifetime_ps": 4.1, "percent_of_heat": 1.5}, {"branch": 2, "at": "q = (1/9, 1/9, 1/3)", "equivalent_wavevectors": 12, "frequency_cm-1": 50, "speed_km_per_s": 3.7, "lifetime_ps": 2.0, "percent_of_heat": 1.5}, {"branch": 3, "at": "q = (1/9, 0, 2/3)", "equivalent_wavevectors": 6, "frequency_cm-1": 69, "speed_km_per_s": 4.4, "lifetime_ps": 2.3, "percent_of_heat": 1.2}], "heat_capacity_weighted_anharmonic_linewidth_percent_of_frequency": 6.2, "cubic_forces_at_classical_thermal_displacements_percent_of_harmonic": 20, "four_phonon_percent_of_heat_carrying_phonons_scattering": 33, "tunnelling_percent_of_conductivity": 30}, "ground_state": {"method": "r²SCAN", "program": "dft", "energy_above_hull_meV_per_atom": 0, "magnetic_order": "none"}, "notes_on_the_results": {"notes": ["The conductivity would be 40% higher without four-phonon scattering, and 1% lower in the relaxation-time approximation.", "Our own correction for the longest sound waves, which phono3py's mesh samples poorly, gives 5% of the conductivity.", "Tunnelling isn't calculated again for the mean values without four-phonon scattering, with one isotope of each element and in grains, but is held at 0.49 W/(m K).", "By the fitted force constants, the lowest optical mode at Γ is 62 cm⁻¹, with 49% of its kinetic energy on O and 47% on Ba; and the lowest mode of the waves that double the cell, at q = (0, 0, 3/2), is 48 cm⁻¹, moving the atoms mostly perpendicular to c, with 69% of its kinetic energy on Ba and 26% on O.", "At 600 K its phonons are strongly damped. Heat then also shifts their frequencies, which is left out, and can change the value by a third or more.", "A separate calculation of its harmonic spectrum, by frozen waves, found no imaginary mode at its own wavevectors."]}, "run_times": {"this_property": ["Drawing of randomly displaced supercells: 2 s on 4 vCPUs (Intel Xeon).", "r²SCAN single point, 78 runs: from 9 s (33 atoms, 2×2×2 k-mesh) to 20 s (55 atoms, 6 k-points) on 4 vCPUs (AMD EPYC), summing to 18 min.", "r²SCAN single point, 18 runs: from 8 s (55 atoms, 2×2×2 k-mesh) to 13 s (55 atoms, 12 k-points) on 16 vCPUs (AMD EPYC), summing to 2.9 min.", "r²SCAN DFPT permittivity and Born charges with their ground state (11 atoms, 108 k-points, further k-points of its own for the field's response): 8 s on 16 vCPUs (AMD EPYC).", "phono3py and FourPhonon, phonon Boltzmann transport with three-phonon scattering and randomly sampled four-phonon processes, after a fit of force constants to given forces (11 atoms, 729 three-phonon q-points): 2.6 min on 16 vCPUs (AMD EPYC).", "Together these used 2.7 vCPU-hours."]}}